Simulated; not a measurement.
{"formula": "CaIn", "space_group": "Pm-3m", "property": "electron–phonon coupling and superconductivity", "method": {"name": "Harmonic phonons and their coupling to the electrons by linear response in r²SCAN, without spin–orbit coupling, and then the isotropic Eliashberg equations, with an assumed μ* of 0.13, the conventional value (arXiv:cond-mat/9604124), which we take at the phonons' root mean square energy", "program": "dft", "known_error": "In our tests on 39 superconductors it gave 0.3 to 5.5 times the measured transition temperature, and typically 1.3 times, on 20 its λ was typically 1.5 times the value inferred from experiment, and a few metals that hardly superconduct, or don't, got transitions of up to 12 K."}, "notes": ["The mesh of phonons stands for a supercell 16 Å wide. The electrons' smearing of 0.4 eV, with which the phonons were calculated, can hide a weak charge-density wave. For the sums over the Fermi surface, the phonons and their coupling were interpolated onto a much denser mesh.", "Our own script gets the gap at 0 K, which is Δ and not 2Δ, from the isotropic transition by Mitrović's fit, the coherence length from that gap, and the penetration depth from λ and the plasma energy, as means over directions for a crystal without defects.", "The remaining notes are on the crystal's structure and ground state.", "A real form can lie above another if it is made at high pressure or temperature. DFT can also misrank two forms, as r²SCAN puts rutile above anatase, and hcp Co above bcc."], "caution": "Some of these results are doubtful; see the notes after them.", "structure": {"cell": {"a": 3.839}, "sites": [["Ca", "1a", 0, 0, 0], ["In", "1b", 0.5, 0.5, 0.5]], "relaxed_in": "r²SCAN", "starting_structure": "a calculated one from the Materials Project"}, "values": {"electron_phonon_coupling_lambda": 0.56, "lambda_by_the_element_that_moves": {"Ca": 0.13, "In": 0.43}, "three_lowest_branches_share_of_lambda_percent": 86, "most_strongly_coupled_share_of_the_zone_that_gives_half_of_lambda_percent": 23, "superconducting_temperature_K": 0.74, "superconducting_temperature_at_other_mu_star_K": {"0.10": 1.2, "0.16": 0.44}, "superconducting_temperature_anisotropic_K": 0.77, "superconducting_temperature_by_mcmillans_formula_K": 0.88, "superconducting_temperature_by_allen_and_dynes_formula_K": 0.9, "superconducting_gap_meV": 0.11, "london_penetration_depth_nm": 39, "coherence_length_nm": 1200, "sommerfeld_coefficient_with_phonon_enhancement_mJ_per_K2_per_mol_of_formula_units": 3.1, "states_of_both_spins_at_fermi_level_per_eV_per_atom": 0.42, "plasma_energy_eV": 6.4, "root_mean_square_fermi_speed_1e6_m_per_s": 1.02, "coupling_weighted_logarithmic_mean_phonon_energy_meV": 6.3, "coupling_weighted_root_mean_square_phonon_energy_meV": 9.9, "lambda_times_mean_square_phonon_energy_meV2": 55, "phonon_energy_below_which_half_of_lambda_lies_meV": 5.5, "highest_phonon_energy_meV": 24}, "ground_state": {"method": "r²SCAN", "program": "dft", "energy_above_hull_meV_per_atom": 7, "magnetic_order": "none"}, "notes_on_the_results": {"notes": ["The anisotropic transition temperature is from equations that let the gap vary over the Fermi surface, and follow the density of states away from the Fermi level. At a quarter of that temperature, the middle 90% of the states at the Fermi level have gaps of 0.088 to 0.133 meV, a spread of 39% of their mean. With a transition under 1 K, that spread is unsure, and isn't among the values.", "With an eighth of the points on the mesh for the Fermi surface, λ comes out 2% lower, and the transition within 0.1 K. The full mesh's density of states is within 3% of the converged one. The phonons' own mesh wasn't refined. At q = (0.5, 0, 0) and q = (0.5, 0.5, 0) in the reciprocal axes of the cell that is given, where a distortion would double the primitive cell, the phonons are merely interpolated, so an instability there could be missed.", "The remaining notes are on the crystal's structure and ground state.", "The crystal lies 7 meV per atom above another structure of this formula, one from the Materials Project in space group I4/mmm."]}, "run_times": {"this_property": ["r²SCAN single point (2 atoms, 256 k-points): 3 s on 4 vCPUs (AMD EPYC).", "r²SCAN relaxation, 2 runs (2 atoms, 2 steps): 6 s (1,458 k-points) and 8 s (3,456 k-points) on 4 vCPUs (AMD EPYC).", "r²SCAN DFPT electron–phonon coupling with its ground state, Boltzmann resistivity and Eliashberg equations (2 atoms, 1,458 k-points, 54-point q-mesh, 21,296-point fine k- and q-mesh): 2.4 min on 16 vCPUs (AMD EPYC).", "Together these used 39 vCPU-minutes."]}}